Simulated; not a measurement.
{"formula": "BaCa2Mg2Sn2", "space_group": "R-3m", "property": "orbital make-up of the electronic states", "method": {"name": "r²SCAN, with Löwdin's projections of the states", "program": "our DFT code", "known_error": "In our tests on 61 crystals, our DFT code and VASP agreed within 0.05 eV on a centre and 1 point on a share nine times in ten, but another choice of orbitals often changes a share by 10 to 60% of itself, and typically moves a centre by 0.1 eV, or by 0.3 for an early metal's d and 0.7 for a metal's p."}, "notes": ["Our DFT code projects the states on free atoms' orbitals, made orthogonal by Löwdin's method, and our own script averages over energy, so counts and shares are approximate.", "A shell's centre is the mean energy of the middle 80% of its filled states, over all its element's atoms, and its marks are the means around their 10% and 90% points. Its count includes its share of the bonds, so a formally empty shell has one too.", "Energies are from the Fermi level, and states are counted down to −17 eV. A shell may have gaps between its marks, so its centre is a mean and needn't be a level. Weight in a distant band can pull a mark far out, and the centre too.", "Densities of states are of both spins, and are converged to about 5%, except beside narrow peaks and in dips. Those at the Fermi level are averaged over about 0.1 eV, so beside a steep edge they take in its tail.", "The rest of the states lies in shells that aren't named, such as most elements' outer s, or in no orbital, as between the atoms. Most metals' empty p shells aren't projected on, so their neighbours' counts and shares take in part of that weight.", "The empty d shells of Ba and Ca are projected on for the shares, and not for the counts.", "The d shells of Ba and Ca are wide enough to take in part of the neighbours' states, so their weight at the Fermi level can be too high.", "These states are calculated without spin–orbit coupling, which would split Ba 5p and Sn 5p."], "structure": {"cell": {"a": 5.084, "c": 29.204}, "sites": [["Ba", "3a", 0, 0, 0], ["Ca", "6c", 0, 0, 0.1384], ["Mg", "6c", 0, 0, 0.4334], ["Sn", "6c", 0, 0, 0.2526]], "relaxed_in": "r²SCAN", "starting_structure": "a calculated one from the Alexandria database"}, "values": {"filled_shells": {"Ba 5p": {"electrons_per_atom": 6.0, "centre_eV": -14.51, "lower_mark_eV": -14.6, "upper_mark_eV": -14.4}, "Sn 5s": {"electrons_per_atom": 1.7, "centre_eV": -7.66, "lower_mark_eV": -8.1, "upper_mark_eV": -5.2}, "Sn 5p": {"electrons_per_atom": 4.4, "centre_eV": -2.2, "lower_mark_eV": -3.9, "upper_mark_eV": -1.3}}, "states_at_the_fermi_level_per_eV_per_atom": 0.2, "mean_states_per_eV_per_atom_in_ranges_from_the_fermi_level": {"−1.5 to 0 eV": 0.25, "−0.3 to 0 eV": 0.19, "0 to 0.3 eV": 0.21, "0 to 1.5 eV": 0.78}, "shares_at_the_fermi_level_percent": {"Ba 5d": 38, "Ca 3d": 22, "Sn 5p": 15, "Sn 5s": 2, "the rest": 23}, "states_at_the_fermi_level_per_eV_per_atom_of_its_element": {"Ba 5d": 0.53, "Ca 3d": 0.15, "Sn 5s": 0.012, "Sn 5p": 0.11}}, "ground_state": {"method": "r²SCAN", "program": "our DFT code", "energy_above_hull_meV_per_atom": 87, "magnetic_order": "none"}, "notes_on_the_results": {"notes": ["Within 1.5 eV of the Fermi level the density of states, per eV and atom and averaged over about 0.1 eV, is highest (1.48) at +0.85 eV. Within 1.5 eV of the Fermi level it is lowest (0.15) at −0.40 eV."]}, "run_times": {"this_property": ["Our DFT code, r²SCAN single point with density of states, 2 runs (7 atoms, 8×8×8 k-mesh, 15×15×15 k-mesh for the density of states): 17 to 28 s each on 16 vCPUs.", "Of these, the runs added for the analysis of the shells (methods run: r²SCAN) used 7.5 vCPU-minutes.", "Of these, the runs added for the analysis of the Fermi level (methods run: r²SCAN) used 4.5 vCPU-minutes.", "A calculation may also rest on runs that weren't added for it."]}}